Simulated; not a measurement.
{"material": "amorphous In₈₁Ga₁₉ oxide", "nominal_atomic_percent": {"Ga": 7.6, "In": 32.4, "O": 60.0}, "how_its_cells_were_made": "The learned potential PET-MAD-S 1.6 cooled 6 melts of about 100 atoms (starting temperature 3300 to 4000 K) at 73 to 220 K/ps, with its pressure corrected to DFT's, to 45% of their starting temperature, and then to 300 K in a few ps. VASP, in r²SCAN+rVV10 without spin, then relaxed each glass's atoms and volume at 0 K. Springs kept the hot anions from pairing. So fast a quench leaves more disorder than a real glass has, and the composition may really crystallise or unmix.", "cells": 6, "density": {"method": "The volume that VASP's r²SCAN+rVV10 gave after the learned potential's quench.", "known_error": "It was 4% from the measured density (root mean square) in 45 oxide glasses and dense films.", "g_per_cm3": 6.66}, "thermal_conductivity": {"method": "Calculated by the harmonic theory of Allen and Feldman, in r²SCAN+rVV10 without spin, by our plane-wave PAW DFT code. That relaxed each cell's atoms again at its volume, to 0.003 eV/Å, and found its force constants by perturbation theory, at 500 eV and Γ. They were interpolated to 4×4×4 wavevectors, with the long-ranged forces of the Born charges. A mode's diffusivity sums its couplings to the others by the heat flux, and we gave that sum's delta function a Gaussian's standard deviation of 1 meV, which is four spacings of the lower half of the modes. The modes have Bose–Einstein statistics, and the structure is frozen at every temperature. Anharmonicity, the long free paths of sound waves, any electrons' heat and a film's interfaces are left out.", "known_error": "It usually reads low, and it failed its check on films. For about 55 bulk oxide glasses at room temperature, it gave a median 0.8 of the measured value, and 0.65 to 1.1 for eight in ten. About a quarter of those were measured as diffusivities, which we multiplied by our own heat capacities. For 19 oxide and nitride films the median was 0.8 too, but that range was 0.5 to 1.6, and it predicted the changes between one laboratory's films no better than assuming none. In–Zn and In–Ga–Zn oxides read 0.45 to 0.75, and no oxide of Hf or Zr could be checked. Other temperatures are nearly unchecked, and the cold values can be much lower still, as Si₃N₄'s was at 100 K.", "numerical_tests": "In tests on three to fourteen oxide cells each, other k-points, a higher cutoff or HSE06 moved the value at 300 K by under 2%. Twice the atoms moved Al₂O₃'s by 2%, and SiO₂'s by −1 ± 8%. VASP's force constants, with our own sum, agreed within 3% in two cells.", "cautions": ["Some of these results are doubtful; see the notes after them."], "at_300_k_w_per_m_k": 0.806, "its_standard_error_over_the_cells": 0.008, "by_cell_at_300_k_w_per_m_k": {"1": 0.819, "2": 0.783, "3": 0.837, "4": 0.786, "5": 0.8, "6": 0.809}, "thermal_diffusivity_at_300_k_mm2_per_s": 0.32, "by_temperature_w_per_m_k": {"100 K": 0.454, "150 K": 0.596, "200 K": 0.694, "250 K": 0.76, "300 K": 0.806, "400 K": 0.86, "500 K": 0.889, "600 K": 0.906}, "notes_on_the_results": {"cautions": ["In cell 6, the Bragg reflections are near or over our limit for a glass, so there may be some crystalline order."]}}, "minimum_thermal_conductivity": {"method": "Cahill and Pohl's formula, for comparison, with the speeds of sound from Voigt's averages of VASP's r²SCAN+rVV10 elastic constants. For those a learned potential proposed how the ions follow a strain.", "known_error": "For about 75 oxides and nitrides, the value at 300 K was a median 1.0 times the measured one, and 0.7 to 1.6 for eight in ten. Such cells' Young's moduli average about a fifth under the measured ones, so the speeds are probably a tenth low.", "longitudinal_and_transverse_speeds_km_per_s": [4.95, 2.47], "at_300_k_w_per_m_k": 0.9, "at_high_temperature_w_per_m_k": 1.0}, "thermodynamics": {"method": "Our harmonic sums over the same r²SCAN+rVV10 modes of our DFT code, at constant volume.", "known_error": "They weren't checked against measurements. They leave out anharmonicity, expansion, the glass transition and the configurational entropy.", "heat_capacity_j_per_g_k": {"100 K": 0.17, "150 K": 0.246, "200 K": 0.305, "250 K": 0.347, "300 K": 0.377, "400 K": 0.415, "500 K": 0.435, "600 K": 0.448}, "vibrational_entropy_at_300_k_j_per_k_and_mole_of_atoms": 22.0, "zero_point_energy_mev_per_atom": 61.7}, "vibrations": {"method": "Our sums over the same harmonic r²SCAN+rVV10 modes and Allen–Feldman diffusivities of our DFT code, with the cells pooled. A participation ratio is 1 where all atoms share a mode's energy equally.", "known_error": "They weren't checked against measurements. In four cells of various glasses, VASP's wavenumbers agreed within about 5 cm⁻¹ (root mean square). So small a cell describes the lowest band poorly, and overstates a localised mode's participation ratio.", "columns": ["per cent of the modes", "their mean diffusivity in mm²/s", "per cent of the conductivity at 300 K", "their mean participation ratio at Γ", "per cent of the infrared intensity at Γ, by the Born charges of every cell"], "by_wavenumber_per_cm": {"0 to 50": [2.0, 0.831, 6.6, 0.18, 0.5], "50 to 100": [9.2, 0.482, 17.4, 0.27, 1.4], "100 to 150": [12.3, 0.414, 19.6, 0.31, 2.3], "150 to 200": [9.8, 0.377, 13.8, 0.36, 4.5], "200 to 250": [8.6, 0.272, 8.4, 0.36, 5.5], "250 to 300": [7.3, 0.198, 5.0, 0.34, 8.4], "300 to 350": [6.7, 0.226, 4.9, 0.29, 12.4], "350 to 400": [6.3, 0.251, 4.8, 0.28, 14.2], "400 to 450": [6.7, 0.285, 5.4, 0.28, 17.5], "450 to 500": [6.9, 0.276, 5.0, 0.29, 12.3], "500 to 550": [6.7, 0.246, 4.0, 0.28, 8.0], "550 to 600": [6.0, 0.213, 2.8, 0.23, 4.5], "600 to 650": [5.0, 0.153, 1.5, 0.16, 3.4], "650 to 700": [3.8, 0.084, 0.6, 0.09, 2.5], "700 to 750": [1.9, 0.044, 0.1, 0.05, 1.9], "750 to 800": [0.7, 0.021, 0.0, 0.03, 0.6]}}, "dielectric_response": {"method": "Perturbation theory in r²SCAN+rVV10 by our DFT code, on a shifted 2×2×2 mesh, with the ions' part from the harmonic modes at Γ. One soft mode can dominate that part in a cell, so these are medians over every cell.", "known_error": "These weren't themselves checked against measurements. In 356 oxide cells both constants were a median 2% above those of a method in VASP, whose static constant erred by about 25% against measured oxides. That one was 1.6 to 1.8 times too high for five of nine films with much La or Zr, and only 0.4 to 0.6 of the four highest measured constants, those of Nb₂O₅, SrTa₂O₆, LaLuO₃ and a bismuth borate.", "electronic_dielectric_constant": 4.39, "static_dielectric_constant": 18.7, "mean_born_charges_e": {"Ga": 3.01, "In": 3.25, "O": -2.14}}, "notes_on_the_results": {"remarks": ["1 of the 6 melts showed Bragg peaks at first, and ended amorphous only when cooled again, faster."]}, "run_times": ["r²SCAN+rVV10 relaxation, perturbation theory with a field and Allen–Feldman sums in our DFT code, 6 runs (100 atoms): 582 to 895 s each on 16 vCPUs (AMD EPYC)."]}